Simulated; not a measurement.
{"formula": "TiFeAl5", "space_group": "P4/mmm", "property": "electric field gradients and quadrupole couplings", "method": {"name": "r²SCAN", "program": "dft", "known_error": "In our tests on 74 crystals, none a known magnet or with a U, 83 quadrupole couplings lay typically 10% from the measured ones, but small ones can be far off, and in four salts with nearly degenerate d orbitals Fe's Mössbauer splittings were mostly 1.6 to 3 times too large."}, "notes": ["The gradients are for atoms at rest. Vzz is the tensor's principal value of largest size. A coupling is the size of eQVzz/h, for the isotope's tabulated quadrupole moment Q (Stone, IAEA, INDC(NDS)-0833, 2021). A site's number counts its element's sites in the structure's order.", "The gradients are those of the magnetic state, whose order, uneven filling of the orbitals or slight distortion can give a site a gradient or an asymmetry that the structure's symmetry forbids. Where it makes a site's atoms differ, the largest is given. An NQR line leaves out the hyperfine field of that order, which would split it.", "The remaining notes are on the crystal's structure and ground state.", "r²SCAN puts the magnetic metals Cr, Fe and Co too low in energy beside many of their compounds, so one that has been made can seem unstable, most of all where that element is among its competing phases.", "r²SCAN can give a metal moments that are too large, or that the real one lacks, and can choose the wrong order."], "caution": "Some of these results are doubtful; see the notes after them.", "structure": {"cell": {"a": 4.043, "c": 6.564}, "sites": [["Ti", "1a", 0, 0, 0], ["Fe", "1b", 0, 0, 0.5], ["Al", "1c", 0.5, 0.5, 0], ["Al", "4i", 0, 0.5, 0.2986]], "relaxed_in": "r²SCAN", "starting_structure": "a calculated one from the Alexandria database"}, "values": {"sites": {"Ti": {"Vzz_1e21_V_per_m2": -1.97, "asymmetry": 0.0, "isotope": "49Ti", "quadrupole_coupling_size_MHz": 11.8, "highest_NQR_line_MHz": 2.53}, "Fe": {"Vzz_1e21_V_per_m2": 2.61, "asymmetry": 0.0}, "Al1": {"Vzz_1e21_V_per_m2": 1.35, "asymmetry": 0.0, "Vzz_axis": "along c", "isotope": "27Al", "quadrupole_coupling_size_MHz": 4.8, "highest_NQR_line_MHz": 1.44}, "Al2": {"Vzz_1e21_V_per_m2": 3.66, "asymmetry": 0.58, "Vzz_axis": "at right angles to c", "isotope": "27Al", "quadrupole_coupling_size_MHz": 13.0, "highest_NQR_line_MHz": 3.68}}}, "ground_state": {"method": "r²SCAN", "program": "dft", "energy_above_hull_meV_per_atom": 42, "magnetic_order": "antiferromagnetic"}, "notes_on_the_results": {"notes": ["By Löwdin's projections, Al1's p orbital along the axis of Vzz holds 0.72 electrons, and the two across it 0.81 each on average; Al2's p orbital along the axis of Vzz holds 0.61 electrons, and the two across it 0.81 each on average. These counts move charge from anions to cations, so they compare only between sites with like neighbours, and to about 0.03 electron. In our tests such counts followed large changes of a gradient, but not always those of about 10%.", "At Ti and Fe, a coarser mesh of k-points may change the gradient by up to a quarter, or by 0.04 × 10²¹ V/m² where it is small."]}, "run_times": {"this_property": ["r²SCAN single point with electric field gradients, 2 runs (14 atoms, spin-polarised): 20 s (400 k-points) and 33 s (864 k-points) on 16 vCPUs (AMD EPYC).", "r²SCAN single point (14 atoms, 400 k-points, spin-polarised): 24 s on 16 vCPUs (AMD EPYC).", "Together these used 21 vCPU-minutes."]}}